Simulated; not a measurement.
{"formula": "TaNbVW", "space_group": "F-43m", "property": "magnetic ground state among collinear orders", "method": {"name": "r²SCAN", "program": "dft", "known_error": "On metals of V to Ni other than oxides and halides in our tests, it told rightly whether a magnet has a net moment or is an antiferromagnet in 82 of 96, made strong magnets' net moments 14% too large on average, and gave moments to 13 of 22 that have no magnetic order. Its competing phases and elements may have used any of our builds. Put on one zero, their energies agreed within 0.13 meV per atom in nine of ten, but about one magnetic run in fifty ended in another state."}, "notes": ["The moments are spins alone, and a site's is that within a sphere whose radius is about 0.4 of its atom's shortest bond.", "The values with spin–orbit coupling rest on a further run, with no atom moved and the spins started along c. All the others leave it out.", "Plain r²SCAN's moments in the antiferromagnetic metals that we tested were about right where the measured ones are large, but 1 to 2 μB too high where those are about 2 μB or less. Plain r²SCAN also gives moments, small or large, to many metals that have no magnetic order."], "caution": "Some of these results are doubtful; see the notes after them.", "structure": {"cell": {"a": 6.427}, "sites": [["Ta", "4a", 0, 0, 0], ["Nb", "4b", 0.5, 0.5, 0.5], ["V", "4c", 0.25, 0.25, 0.25], ["W", "4d", 0.75, 0.75, 0.75]], "relaxed_in": "r²SCAN", "starting_structure": "a calculated one from the Alexandria database"}, "values": {"magnetic_order": "antiferromagnetic", "kind_of_order_is_decided_in_this_method": true, "net_moment_μB_per_formula_unit": 0.0, "site_moments_μB": {"Ta": [0.06, -0.06], "Nb": [0.09, -0.09], "V": [1.49, -1.49]}, "with_spin_orbit": {"sizes_of_spin_moments_μB": {"V": 1.47}}, "without_it_on_the_same_k_points": {"sizes_of_spin_moments_μB": {"V": 1.47}}, "list_of_orders": [{"order": "the ground state's order (spins opposed in half of the V–V pairs at 4.53 Å and all at 6.41 Å)", "energy_meV_per_magnetic_atom": -62}, {"order": "spins opposed in 2/3 of the V–V pairs at 4.53 Å and 1/3 at 6.41 Å", "energy_meV_per_magnetic_atom": -14.9}, {"order": "parallel spins (1.2 μB on V)", "energy_meV_per_magnetic_atom": 0}, {"order": "spins opposed in 2/3 of the V–V pairs at 4.53 Å and none at 6.41 Å (1.1 μB on V)", "energy_meV_per_magnetic_atom": 20}]}, "ground_state": {"method": "r²SCAN", "program": "dft", "energy_above_hull_meV_per_atom": 77}, "notes_on_the_results": {"notes": ["By their coarse meshes of k-points, the list's energies can be several meV off.", "Spins are opposed in half of the V–V pairs at 4.54 Å and in all at 6.43 Å. The spins form alternating (111) layers, 3.7 Å apart.", "This is the lowest state found from five collinear starts. The list's distances and energies, per V, are from rougher runs with fewer k-points, on the structure relaxed from parallel spins. With the two compared states relaxed and with the full k-points, this state lies 55 meV per V below parallel spins. The list leaves out the state without moments, which lies at +38.", "In its magnetic order, a distortion strains the crystal by up to 0.3%, which is averaged out in the structure that is given."]}}